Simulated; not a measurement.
{"material": "amorphous TeO₂", "defect": "interstitial Ag", "method": "These results are calculated by density functional theory, in the hybrid HSE06 unless a key names another functional. The film is modelled by 6 periodic cells, with no surface, which were chosen from 8 for a low energy and a wide gap. First the learned potential PET-MAD-S 1.6 quenched them from the melt at about 50 K/ps, with springs to keep hot anions from pairing. r²SCAN then aged each by keeping whichever of over 100 local disturbances lowered it, and r²SCAN+rVV10 relaxed it to zero stress. Plain r²SCAN then relaxed its atoms once more. Each site is a random hollow of a cell. The film only relaxes about the defect, and isn't melted or annealed with it, so an impurity that was there during growth may be bonded otherwise. The search can move the defect by a bond or more, and to another place at each charge. Our plane-wave PAW DFT code relaxed each charge at fixed volume and spin, first in r²SCAN (500 eV) from distorted starts and from the neighbouring charges' structures, and then in HSE06 (450 eV) from the best of those, at Γ. Spin–orbit coupling and zero-point motion are left out. Charged cells have Kumagai and Oba's correction, and vertical levels that of Gake et al., both in our own code, with the film's dielectric constants from perturbation theory in r²SCAN, at Γ in one to three of its cells.", "known_error": "In our tests, mostly on vacancies, H and main-group guests in oxides and nitrides, a site's thermodynamic level in HSE06 moved by 0.05 eV in VASP at the same structures (root mean square), by 0.2 in a cell four times as large, and by 0.2 with 60% more starts, which moved a mean of six sites by 0.1. Most hardly moved, and a few by 1 eV or more. Those starts moved HSE06's vertical levels by 0.4 eV, and formation energies in both HSE06 and r²SCAN by 0.2, apart from two sites in Si₃N₄. Where we compared them, HSE06's gaps of such cells lay from about 1.5 eV under measured ones (SiO₂ and AlN) to about 1 over (Nb₂O₅), so whether a level near an edge is in a real film's gap isn't settled.", "check_against_measurements": "In HSE06, eleven vertical levels in amorphous oxides were 0.9 eV from measured absorption, photoemission and detrapping energies (root mean square), which misses our bar of 0.6, though an absorption also has the attraction that these leave out. The error in a change was 1.2 eV, against 2.1 for predicting none. HSE06's thermodynamic levels in two silicate glasses failed against redox potentials in melts: under 80% of pairs were in order, and changes were worse than predicting none. A melt compensates each charge and these cells don't, and the errors follow the defect's charge, by about 1 eV for each unit.", "definitions": "A level is the Fermi level at which two relaxed charges are equal in energy, whatever barrier lies between them. A vertical level keeps the atoms of its first charge, and has no attraction between electron and hole. Each method's edges are its own highest filled and lowest empty levels of the same cell with nothing added. They can be tail states, and they and the film's own traps can lie on the miscoordinated atoms that a fast quench leaves. U is the level at which a charge gains an electron less that at which it loses one. It is given only at sites where every carrier is on or beside the defect, and the spin on the Ag changes in both steps with no bond between anions made or broken, so its mean needn't be the difference of the mean levels. A carrier counts as spread if under about half of it lies in a sphere of 15 atoms' volume. So small a cell can't hold a shallow, hydrogen-like state. A state with no unpaired electron is spin-restricted. Each method has its own state of each charge, which is the lowest that it found, except that one with a spread carrier has to be 0.7 eV lower to count, and one with a carrier trapped elsewhere 0.5 eV. Charges that weren't tried can be lower, as the film itself can trap further carriers. A bond is any contact within 0.45 Å of the covalent radii's sum that no third atom bridges at over 80°. Formation energies have the Fermi level at the method's own valence edge, and exchange atoms with fcc Ag. They leave out what the glass itself gained, where undoing the defect shows a gain. If the Ag held all the change, its formal valence would be the charge. An atom's spin or share is that in its Voronoi cell.", "charges_tried": ["+3", "+2", "+1", "0", "−1"], "site": "1 of 6", "place_angstrom": [5.61, 11.54, 3.96], "the_host_cells_atoms_by_number_of_bonds_in_r2scan": {"O": {"1": 5, "2": 60, "3": 3}, "Te": {"3": 7, "4": 22, "5": 5}}, "structure_before_relaxing_made_from_the_r2scan_host": {"lattice_angstrom": [[11.894, 0.206, -0.217], [0.2, 11.79, -0.19], [-0.205, -0.193, 11.288]], "positions_angstrom": {"O1": [2.21, 4.46, 8.85], "O2": [6.53, 3.97, 1.9], "O3": [2.12, 2.69, 11.15], "O4": [11.1, 4.99, 8.81], "O5": [1.44, 1.17, 5.72], "O6": [6.13, 6.05, 4.78], "O7": [7.76, 10.68, 8.8], "O8": [3.47, 2.15, 4.01], "O9": [0.58, 11.64, 7.72], "O10": [4.04, 11.65, 2.13], "O11": [8.65, 6.11, 3.17], "O12": [6.96, 3.27, 10.67], "O13": [4.02, 6.39, 2.99], "O14": [11.91, 0.46, 3.12], "O15": [9.44, 11.64, 6.74], "O16": [11.29, 5.14, 3.7], "O17": [0.77, 2.65, 7.85], "O18": [10.37, 1.85, 8.34], "O19": [0.16, 1.11, 0.31], "O20": [1.53, 3.84, 5.08], "O21": [10.09, 8.66, 6.51], "O22": [5.46, 8.02, -0.39], "O23": [8.98, 9.39, 4.26], "O24": [7.73, 1.47, 8.66], "O25": [0.63, 7.56, 5.93], "O26": [10.71, 2.7, 3.74], "O27": [9.39, 2.39, 10.83], "O28": [6.33, 3.64, 8.11], "O29": [0.35, 8.3, 0.06], "O30": [11.64, 10.17, 4.73], "O31": [12.02, 7.44, 8.4], "O32": [8.0, 5.2, 6.69], "O33": [4.45, 2.4, 1.49], "O34": [3.13, 10.97, 8.52], "O35": [6.31, 9.31, 4.56], "O36": [0.74, 5.66, 11.02], "O37": [1.7, 5.24, 2.71], "O38": [11.4, 3.94, 1.26], "O39": [2.45, 9.65, 5.96], "O40": [6.12, 10.71, 0.48], "O41": [1.03, 10.29, 10.0], "O42": [5.08, 10.09, 6.92], "O43": [4.25, 8.02, 4.93], "O44": [8.81, 5.07, 0.49], "O45": [7.54, 7.85, 6.52], "O46": [4.6, 9.09, 2.47], "O47": [10.01, 6.34, 5.62], "O48": [10.79, 3.91, 6.27], "O49": [5.95, 3.59, 5.44], "O50": [4.11, 0.69, 6.38], "O51": [7.52, 6.53, 9.45], "O52": [8.77, 10.65, 0.3], "O53": [3.41, 1.8, 8.74], "O54": [6.19, 1.81, 3.61], "O55": [4.81, 6.1, 9.04], "O56": [1.64, 10.48, 1.33], "O57": [2.61, 7.63, 10.27], "O58": [3.59, 5.32, 0.14], "O59": [3.02, 0.16, 11.17], "O60": [1.59, 7.94, 3.24], "O61": [7.55, 11.6, 4.53], "O62": [8.55, 2.24, 5.02], "O63": [9.66, 8.86, 9.7], "O64": [9.25, 0.77, 2.26], "O65": [7.17, 1.32, 0.73], "O66": [2.77, 7.43, 7.61], "O67": [7.71, 7.5, 0.85], "O68": [11.44, 9.77, 2.12], "Te69": [6.1, 5.13, 6.54], "Te70": [9.26, 6.58, 1.53], "Te71": [10.16, 0.87, 3.9], "Te72": [7.91, 9.32, 10.11], "Te73": [1.35, 8.66, 7.29], "Te74": [10.76, 8.46, 4.71], "Te75": [4.12, 7.83, 9.1], "Te76": [2.84, 1.34, 1.45], "Te77": [12.37, 4.76, 7.45], "Te78": [7.64, 11.56, 1.57], "Te79": [4.21, 9.98, 5.25], "Te80": [1.49, 0.18, 9.62], "Te81": [2.44, 6.72, 0.54], "Te82": [5.63, 7.49, 3.6], "Te83": [6.3, 6.21, 10.78], "Te84": [2.8, 2.44, 5.76], "Te85": [0.64, 3.61, 3.24], "Te86": [5.13, 3.34, 3.06], "Te87": [1.01, 10.26, 3.34], "Te88": [6.88, 1.57, 5.43], "Te89": [11.19, 6.9, 9.94], "Te90": [11.53, 1.53, 6.77], "Te91": [3.37, 3.54, 10.01], "Te92": [9.76, 4.54, 4.77], "Te93": [4.47, 0.24, 8.17], "Te94": [7.79, 9.93, 5.64], "Te95": [7.96, 3.34, 9.02], "Te96": [9.04, 7.0, 7.18], "Te97": [11.92, 10.37, 0.14], "Te98": [2.41, 6.52, 4.06], "Te99": [9.42, 11.98, 8.54], "Te100": [8.15, 3.11, 1.05], "Te101": [4.36, 10.14, 0.96], "Te102": [11.28, 2.83, 10.88], "Ag103": [5.61, 11.54, 3.96]}}, "gap_in_hse06_ev": 4.0, "gap_in_r2scan_ev": 3.18, "levels": [{"charges": "+3/+2", "above_valence_edge_in_hse06_ev": 1.97, "below_conduction_edge_in_hse06_ev": 2.03, "above_valence_edge_in_r2scan_ev": 1.15, "notes_on_hse06": ["Here a carrier lies mainly on the film's atoms beyond the defect's first neighbours at charge +3, in a trap that the film has anyway or that the defect made."]}, {"charges": "+2/+1", "above_valence_edge_in_hse06_ev": 0.24, "below_conduction_edge_in_hse06_ev": 3.76, "above_valence_edge_in_r2scan_ev": 0.04}, {"charges": "+1/0", "above_valence_edge_in_hse06_ev": 3.33, "below_conduction_edge_in_hse06_ev": 0.67, "above_valence_edge_in_r2scan_ev": 2.79, "notes_on_hse06": ["Here the spin changes on the atoms beside the Ag, and hardly on the Ag itself."]}, {"charges": "0/−1", "above_valence_edge_in_hse06_ev": 2.19, "below_conduction_edge_in_hse06_ev": 1.81, "above_valence_edge_in_r2scan_ev": 1.75, "notes_on_hse06": ["Here the spin changes on the atoms beside the Ag, and hardly on the Ag itself."]}, {"charges": "+3/+1", "above_valence_edge_in_hse06_ev": 1.1, "below_conduction_edge_in_hse06_ev": 2.9, "above_valence_edge_in_r2scan_ev": 0.6, "notes_on_hse06": ["Here a carrier lies mainly on the film's atoms beyond the defect's first neighbours at charge +3, in a trap that the film has anyway or that the defect made."]}, {"charges": "+1/−1", "above_valence_edge_in_hse06_ev": 2.76, "below_conduction_edge_in_hse06_ev": 1.24, "above_valence_edge_in_r2scan_ev": 2.27}], "vertical_levels": [{"from_charge": "+2", "to_charge": "+1", "above_valence_edge_in_hse06_ev": 1.31, "below_conduction_edge_in_hse06_ev": 2.7}, {"from_charge": "0", "to_charge": "+1", "above_valence_edge_in_hse06_ev": 1.31, "below_conduction_edge_in_hse06_ev": 2.69}, {"from_charge": "0", "to_charge": "−1", "above_valence_edge_in_hse06_ev": 3.67, "below_conduction_edge_in_hse06_ev": 0.34}, {"from_charge": "−1", "to_charge": "0", "above_valence_edge_in_hse06_ev": 0.54, "below_conduction_edge_in_hse06_ev": 3.46}], "states_in_hse06": [{"charge": "+3", "unpaired_electrons": 0, "carriers": "some trapped elsewhere in the film", "lowest_of_the_charges_tried_at_fermi_levels": "below 1.10 eV", "formation_energy_in_r2scan_ev": -1.89, "correction_included_in_hse06_ev": 0.93, "bonds_of_the_added_Ag": "O at 2.19, O at 2.38, O at 2.41, O at 2.56, Te at 2.61 Å", "trapped_pairs": [{"what": "two holes, on a Te that five or six short bonds show to be hexavalent", "mainly_on": [{"atom": "Te80", "from_the_added_atom_angstrom": 6.3, "bonds": "O at 1.87, O at 1.89, O at 1.95, O at 1.95, O at 1.96, O at 1.96 Å"}]}], "unpaired_electrons_tried_in_either_method": [0, 2], "starts": {"HSE06": 2, "r²SCAN": 18}, "largest_force_ev_per_angstrom": 0.022, "relaxed_positions_of_atoms_that_moved_over_0.15_angstrom": {"O1": [1.92, 4.68, 9.02], "O2": [6.78, 3.9, 2.09], "O3": [2.21, 2.86, 11.17], "O4": [10.94, 5.15, 8.71], "O5": [1.38, 1.38, 5.78], "O8": [3.51, 2.22, 4.14], "O9": [0.58, 11.94, 7.9], "O10": [4.18, 11.85, 1.75], "O12": [7.05, 3.42, 10.82], "O15": [8.88, 12.04, 6.64], "O17": [0.69, 2.84, 7.93], "O18": [10.19, 2.07, 8.18], "O19": [0.48, 1.23, -0.55], "O20": [1.62, 3.97, 5.1], "O22": [5.61, 7.86, -0.5], "O24": [7.59, 1.72, 8.82], "O27": [9.55, 2.34, 10.8], "O28": [6.25, 3.81, 8.17], "O33": [4.49, 2.6, 1.53], "O34": [3.05, 10.71, 8.55], "O35": [6.26, 9.16, 4.66], "O36": [0.57, 5.77, 11.06], "O38": [11.71, 3.5, 1.19], "O40": [6.27, 10.66, 0.42], "O44": [9.17, 5.05, 0.66], "O46": [4.6, 9.26, 2.39], "O48": [10.88, 3.88, 6.16], "O51": [7.42, 5.98, 9.62], "O53": [2.8, 1.38, 8.73], "O55": [4.41, 5.76, 9.07], "O58": [3.47, 5.45, 0.19], "O59": [2.85, 0.27, 11.02], "O61": [7.33, 11.49, 4.56], "O62": [8.64, 2.13, 4.79], "O67": [7.94, 7.46, 0.85], "Te70": [9.48, 6.58, 1.65], "Te75": [4.07, 7.57, 9.09], "Te76": [2.88, 1.63, 1.25], "Te77": [12.29, 4.94, 7.45], "Te79": [4.17, 9.82, 5.35], "Te81": [2.23, 6.85, 0.58], "Te83": [6.43, 6.14, 11.16], "Te86": [5.3, 3.38, 3.19], "Te88": [7.13, 1.43, 5.56], "Te89": [11.05, 7.06, 9.92], "Te90": [11.51, 1.79, 6.75], "Te91": [3.3, 3.99, 10.03], "Te93": [4.3, 0.07, 8.18], "Te95": [7.86, 3.65, 9.09], "Te99": [9.22, 12.28, 8.45], "Te100": [8.28, 3.04, 1.08], "Te101": [4.46, 10.19, 0.82], "Te102": [11.31, 3.01, 10.66], "Ag103": [4.79, 11.86, 3.86]}}, {"charge": "+2", "unpaired_electrons": 1, "carriers": "on or beside the defect", "formation_energy_in_r2scan_ev": -0.74, "correction_included_in_hse06_ev": 0.63, "bonds_of_the_added_Ag": "O at 2.07, O at 2.19, O at 2.32, O at 2.40, Te at 3.00, Te at 3.10 Å", "atoms_with_most_spin": [{"atom": "Ag103", "spin": 0.39}, {"atom": "O61", "spin": 0.3, "from_the_added_atom_angstrom": 2.1, "bonds": "Te at 1.92, Ag at 2.07 Å"}], "unpaired_electrons_tried_in_either_method": [1], "starts": {"HSE06": 2, "r²SCAN": 15}, "largest_force_ev_per_angstrom": 0.034, "relaxed_positions_of_atoms_that_moved_over_0.15_angstrom": {"O2": [6.47, 4.13, 1.46], "O5": [1.44, 1.38, 5.59], "O6": [6.38, 6.42, 4.47], "O7": [8.03, 10.11, 8.58], "O8": [3.65, 2.22, 4.03], "O9": [0.83, 11.62, 7.59], "O11": [8.71, 5.66, 3.0], "O12": [7.16, 3.22, 10.36], "O13": [3.98, 6.55, 2.96], "O15": [9.27, 11.4, 6.49], "O16": [11.32, 5.12, 3.85], "O18": [10.37, 1.44, 8.19], "O19": [0.32, 1.24, 0.51], "O20": [1.76, 4.0, 5.04], "O21": [9.92, 8.64, 6.5], "O22": [5.37, 7.91, -0.33], "O23": [9.02, 9.58, 4.22], "O24": [8.01, 0.89, 9.01], "O27": [9.53, 2.4, 10.78], "O28": [6.63, 2.76, 7.86], "O32": [7.87, 5.26, 6.92], "O34": [3.18, 10.94, 8.67], "O35": [6.28, 9.63, 4.21], "O39": [2.33, 9.55, 6.02], "O44": [8.89, 5.11, 0.23], "O45": [7.44, 7.65, 6.52], "O46": [4.32, 9.22, 2.41], "O49": [5.89, 4.12, 5.55], "O50": [3.98, 0.57, 6.48], "O51": [7.47, 7.07, 9.43], "O52": [8.81, 10.9, 0.07], "O54": [6.38, 2.21, 3.47], "O61": [7.4, 11.84, 4.75], "O62": [8.43, 2.57, 5.74], "O63": [9.72, 8.66, 10.16], "O64": [9.3, 0.86, 2.13], "O65": [7.13, 1.45, 0.63], "O67": [7.65, 7.36, 0.9], "Te69": [6.2, 5.98, 6.28], "Te72": [7.94, 9.15, 10.21], "Te73": [1.25, 8.55, 7.39], "Te76": [2.77, 1.53, 1.41], "Te78": [7.76, 11.7, 1.39], "Te79": [4.04, 10.03, 5.41], "Te82": [5.53, 7.87, 3.33], "Te84": [2.89, 2.54, 5.7], "Te86": [5.24, 3.52, 2.79], "Te88": [6.63, 2.39, 5.93], "Te90": [11.66, 1.48, 6.67], "Te94": [7.77, 10.13, 5.54], "Te95": [8.3, 2.78, 8.88], "Te99": [9.59, 11.45, 8.32], "Te100": [8.14, 3.23, 0.85], "Te101": [4.28, 10.32, 0.86], "Ag103": [5.7, 11.87, 3.56]}}, {"charge": "+1", "unpaired_electrons": 0, "carriers": "on or beside the defect", "lowest_of_the_charges_tried_at_fermi_levels": "above 1.10 eV and below 2.76 eV", "formation_energy_in_r2scan_ev": -0.7, "correction_included_in_hse06_ev": 0.25, "bonds_of_the_added_Ag": "O at 2.25, O at 2.25, O at 2.50, Te at 2.98, Te at 3.16 Å", "other_minima": [{"uncorrected_energy_over_this_in_hse06_ev": 0.28, "unpaired_electrons": 0}], "unpaired_electrons_tried_in_either_method": [0, 2], "starts": {"HSE06": 2, "r²SCAN": 17}, "largest_force_ev_per_angstrom": 0.026, "relaxed_positions_of_atoms_that_moved_over_0.15_angstrom": {"O2": [6.43, 4.2, 1.33], "O5": [1.44, 1.35, 5.58], "O6": [6.38, 6.35, 4.48], "O7": [8.14, 10.07, 8.65], "O8": [3.67, 2.24, 4.07], "O9": [0.84, 11.6, 7.58], "O10": [3.87, 11.76, 2.13], "O11": [8.7, 5.63, 2.94], "O12": [7.14, 3.19, 10.31], "O13": [3.99, 6.53, 2.93], "O14": [11.76, 0.38, 3.19], "O15": [9.42, 11.38, 6.56], "O16": [11.31, 5.11, 3.86], "O18": [10.44, 1.45, 8.26], "O19": [0.32, 1.25, 0.5], "O20": [1.74, 3.98, 5.06], "O22": [5.36, 7.9, -0.31], "O23": [9.05, 9.57, 4.23], "O24": [8.04, 0.84, 9.04], "O26": [10.56, 2.69, 3.8], "O28": [6.6, 2.6, 7.8], "O32": [7.83, 5.25, 6.98], "O34": [3.18, 10.94, 8.67], "O35": [6.31, 9.41, 4.36], "O40": [5.99, 10.83, 0.55], "O42": [5.02, 9.96, 7.0], "O44": [8.89, 5.12, 0.16], "O45": [7.44, 7.64, 6.52], "O46": [4.39, 9.26, 2.48], "O47": [9.92, 6.24, 5.73], "O49": [5.82, 4.12, 5.66], "O50": [3.99, 0.57, 6.49], "O51": [7.47, 7.12, 9.43], "O52": [8.72, 10.9, 0.21], "O54": [6.53, 2.5, 3.49], "O61": [7.42, 11.8, 4.72], "O62": [8.43, 2.59, 5.73], "O63": [9.68, 8.63, 10.39], "O64": [9.2, 0.9, 2.21], "O65": [7.1, 1.47, 0.65], "O67": [7.65, 7.35, 0.89], "Te69": [6.18, 5.97, 6.31], "Te70": [9.26, 6.46, 1.43], "Te72": [7.92, 9.18, 10.3], "Te76": [2.76, 1.56, 1.4], "Te78": [7.63, 11.75, 1.48], "Te79": [4.12, 9.96, 5.38], "Te82": [5.59, 7.83, 3.35], "Te83": [6.34, 6.25, 10.65], "Te85": [0.68, 3.75, 3.3], "Te86": [5.26, 3.62, 2.73], "Te88": [6.62, 2.36, 5.79], "Te90": [11.65, 1.45, 6.69], "Te94": [7.79, 10.18, 5.54], "Te95": [8.23, 2.73, 8.8], "Te99": [9.67, 11.43, 8.38], "Te100": [8.13, 3.23, 0.8], "Te101": [4.22, 10.3, 0.92], "Ag103": [5.42, 12.07, 3.72]}}, {"charge": "0", "unpaired_electrons": 1, "carriers": "on or beside the defect", "formation_energy_in_r2scan_ev": 2.09, "bonds_of_the_added_Ag": "O at 2.26, O at 2.41, O at 2.46, O at 2.48, Te at 2.78 Å", "atoms_with_most_spin": [{"atom": "Te88", "spin": 0.53, "from_the_added_atom_angstrom": 2.9, "bonds": "O at 1.87, O at 2.03, O at 2.17 Å"}], "unpaired_electrons_tried_in_either_method": [1], "starts": {"HSE06": 1, "r²SCAN": 19}, "largest_force_ev_per_angstrom": 0.018, "relaxed_positions_of_atoms_that_moved_over_0.15_angstrom": {"O2": [6.45, 4.16, 1.6], "O10": [3.95, 11.72, 2.01], "O12": [7.04, 3.39, 10.56], "O24": [7.78, 1.4, 8.8], "O33": [4.35, 2.47, 1.31], "O35": [6.31, 9.22, 4.7], "O40": [6.07, 10.86, 0.44], "O42": [5.01, 9.94, 7.09], "O46": [4.73, 9.25, 2.49], "O49": [6.12, 3.57, 5.4], "O51": [7.54, 6.75, 9.44], "O54": [6.33, 1.91, 3.12], "O59": [2.87, 0.17, 11.13], "O63": [9.69, 8.85, 9.9], "O65": [7.26, 1.41, 0.52], "Te76": [2.73, 1.44, 1.33], "Te78": [7.6, 11.77, 1.51], "Te79": [4.18, 9.86, 5.44], "Te86": [5.23, 3.36, 2.81], "Te88": [6.98, 1.6, 5.66], "Ag103": [5.2, 11.93, 3.88]}}, {"charge": "−1", "unpaired_electrons": 0, "carriers": "on or beside the defect", "lowest_of_the_charges_tried_at_fermi_levels": "above 2.76 eV", "formation_energy_in_r2scan_ev": 3.84, "correction_included_in_hse06_ev": -0.16, "bonds_of_the_added_Ag": "O at 2.29, O at 2.44, O at 2.46, Te at 2.92, Te at 3.10 Å", "shortest_new_or_shortened_unbridged_contacts_between_the_films_cations": ["Te88–Te95 at 2.97 Å"], "other_minima": [{"uncorrected_energy_over_this_in_hse06_ev": 0.28, "unpaired_electrons": 0}], "unpaired_electrons_tried_in_either_method": [0], "starts": {"HSE06": 2, "r²SCAN": 13}, "largest_force_ev_per_angstrom": 0.024, "relaxed_positions_of_atoms_that_moved_over_0.15_angstrom": {"O2": [6.45, 4.23, 1.59], "O6": [6.12, 5.93, 4.68], "O8": [3.47, 1.99, 4.06], "O9": [0.42, 11.65, 7.77], "O11": [8.75, 5.82, 3.09], "O12": [7.14, 3.55, 10.55], "O15": [8.96, 11.98, 6.76], "O19": [0.22, 1.12, 0.17], "O23": [8.98, 8.88, 4.07], "O24": [7.64, 1.44, 9.11], "O28": [6.23, 3.92, 8.26], "O30": [11.53, 10.07, 4.67], "O33": [4.4, 2.45, 1.34], "O38": [11.57, 3.85, 1.3], "O42": [4.96, 9.91, 6.97], "O44": [9.17, 5.2, 0.38], "O49": [6.14, 3.48, 5.59], "O50": [4.01, 0.54, 6.42], "O51": [7.57, 6.88, 9.46], "O52": [8.76, 10.86, 0.37], "O54": [6.42, 1.96, 3.15], "O55": [4.89, 6.35, 8.92], "O61": [7.93, 11.37, 4.17], "O63": [9.71, 8.92, 9.98], "O64": [9.17, 0.98, 2.29], "O65": [7.28, 1.52, 0.52], "O67": [7.59, 7.36, 0.95], "Te71": [10.0, 0.92, 3.96], "Te72": [7.95, 9.39, 10.3], "Te74": [10.81, 8.28, 4.65], "Te75": [4.08, 8.0, 9.14], "Te78": [7.61, 11.89, 1.55], "Te79": [4.15, 9.83, 5.31], "Te83": [6.3, 6.3, 10.64], "Te86": [5.31, 3.38, 2.81], "Te88": [7.33, 1.9, 6.24], "Te94": [7.91, 9.87, 5.3], "Te95": [7.96, 3.34, 8.77], "Te100": [8.22, 3.28, 0.89], "Ag103": [5.61, 12.12, 4.21]}}]}